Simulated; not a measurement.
{"formula": "Ba6SnNb4O18", "space_group": "R-3m", "property": "point defect", "of": {"defect": "Sn on Ba's site", "site": ["Ba", "6c", 0, 0, 0.086]}, "method": {"name": "HSE06 supercell at one k-point, with the atoms held where r²SCAN left them after a search in PBEsol, and corrected for its size", "program": "VASP 6.6.1, with our DFT code for the band gap and the permittivities, and pydefect 0.10.1 for the correction"}, "notes": ["Only the nearest neighbours are listed, so longer bonds may be left out.", "In such a compound of Nb, HSE06's gap may be too wide as well as too narrow, and the levels' depths err with it.", "The remaining notes are on the crystal's structure and ground state.", "In a wide-gap oxide of Ti, V, Nb, Ta, Mo or W, the gap in r²SCAN is typically 0 to 15% below the measured edge of absorption, by our tests."], "caution": "Some of these results are doubtful; see the notes after them.", "structure": {"cell": {"a": 5.816, "c": 42.607}, "sites": [["Ba", "6c", 0, 0, 0.086], ["Ba", "6c", 0, 0, 0.1864], ["Ba", "6c", 0, 0, 0.3614], ["Sn", "3a", 0, 0, 0], ["Nb", "6c", 0, 0, 0.2762], ["Nb", "6c", 0, 0, 0.4492], ["O", "18h", 0.1635, 0.8365, 0.6944], ["O", "18h", 0.1636, 0.8364, 0.2521], ["O", "18h", 0.1634, 0.8366, 0.5313]], "relaxed_in": "r²SCAN", "starting_structure": "a calculated one from the Materials Cloud three-dimensional crystals database, as copied in the data set Massive Atomic Diversity"}, "values": {"host_band_gap_eV": 4.76, "stable_charges": null, "transition_levels": [{"charges": "+2/0", "above_valence_band_eV": 1.89, "below_conduction_band_eV": 2.88}, {"charges": "0/-1", "above_valence_band_eV": null, "below_conduction_band_eV": null}]}, "ground_state": {"method": "r²SCAN", "program": "our DFT code", "energy_above_hull_meV_per_atom": 0, "magnetic_order": "none"}, "notes_on_the_results": {"notes": ["Charges from +2 to −2 were calculated, in a supercell of 87 atoms whose images lie 10.1 Å apart. There, at one mean-value k-point, away from Γ, VASP relaxed 20 defect structures with PBEsol, and then, with r²SCAN, the best at each charge that the defect held. A relaxation stops, often at its first step in the second functional, once it is predicted to gain under 4 meV more in the first or 8 meV in the second, and that gain is counted. One that runs out of steps may have up to 50 meV left. The size correction (after Kumagai and Oba) uses a static permittivity of 20 to 37 by axis. Of three sites it is on the one that is lowest at a charge of +2, by 0.29 and 1.34 eV in PBEsol. Its other charges were started only there, and on another site its levels may differ.", "VASP then ran HSE06 on four of the defect's structures and on the perfect cell, with the atoms held. Those are the states that were stable in r²SCAN or might become so, and the hybrid hasn't tested any other charge. The valence-band top is the perfect cell's highest level, moved by r²SCAN's step from its k-point to the true top, and the gap of 4.8 eV is HSE06's by our DFT code. These values leave out spin–orbit coupling, which narrows the ground state's gap by 0.02 eV.", "The study in r²SCAN has these doubts. At a charge of −1, but for the move of the conduction-band bottom to HSE06's, electrons are bound hardly more deeply than in the perfect crystal, if at all, and may lie on the host. So that charge isn't counted. Whether a charge more negative than 0 is stable isn't known, since that turns on an energy that this method can't give. The hybrid ran only on its structures, so a level beside a charge of −1 isn't settled here either.", "As the Fermi level rises through the gap, the defect's charge seems to go from +2 to 0, then −1. (+2/0) lies 1.89 eV above the valence-band top and 2.88 eV below the conduction-band bottom. It takes more than one electron at once (negative U), and there the charge +1 lies 0.24 eV higher. (0/−1) isn't settled, and came out 4.50 eV above the valence-band top and 0.27 eV below the conduction-band bottom.", "Counting from the valence-band top, the study from r²SCAN's energies, in the same gap, has (+2/0) at 1.86 eV; (0/−1) at 4.56 eV. Not all of that study's levels are settled.", "At a charge of +2, it has 5 O at 1.99 to 2.13 Å, where Ba had 12 O at 2.71 to 3.02 Å (of which 7 O are now 3.35 to 4.00 Å away), and lies 1.0 Å off the site. At a charge of 0, it has 9 O at 2.17 to 3.06 Å, where Ba had 12 O at 2.71 to 3.02 Å (of which 3 O are now 3.57 Å away), and lies 0.6 Å off the site. At a charge of −1, with one unpaired electron and 53% of the atoms' spin on two Nb, it has 9 O at 2.17 to 3.07 Å, where Ba had 12 O at 2.71 to 3.02 Å (of which 3 O are now 3.59 Å away), and lies 0.6 Å off the site."], "on_the_method": {"known_error": "This sort of defect wasn't checked systematically, but donors' levels deeper than 0.1 eV were 0.3 eV from measured ones on average, and anion vacancies' 0.5 eV."}}, "run_times": {"this_property": ["Our DFT code, r²SCAN single point (29 atoms, 32 k-points): 14 s on 4 vCPUs (AMD EPYC).", "Our DFT code, HSE06 single point with band energies (29 atoms, 16 k-points, bands at 5 k-points): 3.0 min on 16 vCPUs (AMD EPYC).", "Our DFT code, r²SCAN single point with band energies (29 atoms, 50 k-points, bands at 4 k-points): 18 s on 4 vCPUs (AMD EPYC).", "Our DFT code, r²SCAN DFPT Γ-point phonons, permittivity and Born charges with their ground state (29 atoms, 32 k-points, further k-points of its own for the field's response): 1.8 min on 16 vCPUs (AMD EPYC).", "pydefect, finite-size charge corrections, 22 runs: 2 to 3 s each on 4 vCPUs (AMD EPYC), summing to 55 s.", "Its runs, timed or not, include those on the perfect crystal, and the semilocal search for the defect's structures."]}}